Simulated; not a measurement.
{"formula": "YAsS4", "space_group": "P-1", "property": "orbital make-up of the electronic states", "method": {"name": "r²SCAN+rVV10, with Löwdin's projections of the states", "program": "our DFT code", "known_error": "In our tests on 61 crystals, our DFT code and VASP agreed within 0.05 eV on a centre and 1 point on a share nine times in ten, but another choice of orbitals often changes a share by 10 to 60% of itself, and typically moves a centre by 0.1 eV, or by 0.3 for an early metal's d and 0.7 for a metal's p."}, "notes": ["Our DFT code projects the states on free atoms' orbitals, made orthogonal by Löwdin's method, and our own script averages over energy, so counts and shares are approximate.", "A shell's centre is the mean energy of the middle 80% of its filled states, over all its element's atoms, and its marks are the means around their 10% and 90% points. Its count includes its share of the bonds, so a formally empty shell has one too.", "Energies are from the valence-band top, and states are counted down to −17 eV. A shell may have gaps between its marks, so its centre is a mean and needn't be a level. Weight in a distant band can pull a mark far out, and the centre too.", "The shares of the highest filled and the lowest empty state are means over any states that are degenerate with them. Those within 0.3 eV can differ, since a flatter band nearby can outweigh that state.", "The rest of the states lies in shells that aren't named, such as most elements' outer s, or in no orbital, as between the atoms. Most metals' empty p shells aren't projected on, so their neighbours' counts and shares take in part of that weight.", "The d shell of Y is wide enough to take in part of the neighbours' states, so its weight in the filled states can be too high.", "The remaining notes are on the crystal's structure and ground state.", "The gap in r²SCAN+rVV10 is typically 20 to 30% too narrow, by our tests."], "values": {"filled_shells": {"Y 4d": {"electrons_per_atom": 1.7, "centre_eV": null, "lower_mark_eV": null, "upper_mark_eV": -0.8}, "As 4s": {"electrons_per_atom": 1.4, "centre_eV": -12.83, "lower_mark_eV": -15.4, "upper_mark_eV": -8.2}, "As 4p": {"electrons_per_atom": 2.7, "centre_eV": null, "lower_mark_eV": null, "upper_mark_eV": -3.7}, "S 3p": {"electrons_per_atom": 4.5, "centre_eV": -2.07, "lower_mark_eV": -5.1, "upper_mark_eV": -0.5}}, "shares_within_0.3_eV_of_the_valence_band_top_percent": {"S 3p": 94, "Y 4d": 3, "As 4p": 1, "the rest": 2}, "shares_within_0.3_eV_of_the_conduction_band_bottom_percent": {"S 3p": 41, "Y 4d": 28, "As 4s": 24, "As 4p": 1, "the rest": 6}, "shares_of_the_highest_filled_state_percent": {"S 3p": 94, "Y 4d": 4, "the rest": 2}, "shares_of_the_lowest_empty_state_percent": {"S 3p": 39, "Y 4d": 29, "As 4s": 25, "As 4p": 1, "the rest": 6}}, "structure": {"cell": {"a": 6.577, "b": 6.656, "c": 6.823, "alpha": 85.2, "beta": 87.94, "gamma": 81.31}, "sites": [["Y", "2i", 0.2066, 0.2015, 0.0695], ["As", "2i", 0.3087, 0.7633, 0.7933], ["S", "2i", 0.079, 0.0348, 0.7386], ["S", "2i", 0.115, 0.5279, 0.7682], ["S", "2i", 0.3991, 0.7744, 0.0984], ["S", "2i", 0.4215, 0.2607, 0.3897]], "relaxed_in": "r²SCAN+rVV10", "starting_structure": "a calculated one from the Alexandria database"}, "ground_state": {"method": "r²SCAN+rVV10", "program": "our DFT code", "energy_above_hull_meV_per_atom": 67, "magnetic_order": "none"}, "notes_on_the_results": {"notes": ["Part of Y 4d lies far down, among the s bands, which pull its lower mark down to −12.1 eV, and can pull its centre too, which comes out at −3.32 eV, so neither is given as a value.", "Part of As 4p lies far down, among the s bands, which pull its lower mark down to −12.5 eV, and can pull its centre too, which comes out at −6.77 eV, so neither is given as a value."]}, "run_times": {"this_property": ["Our DFT code, r²SCAN+rVV10 single point with density of states (12 atoms, 4×4×4 k-mesh, 648-point k-mesh for the density of states): 39 s on 16 vCPUs (AMD EPYC)."]}}